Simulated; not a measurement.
{"material": "amorphous BGaO₃ on GaN", "family": "amorphous insulators on GaN and silicon carbide", "design": {"channel": "GaN", "host": "B", "guest": "Ga", "share": 0.5, "nitrogen": 0}, "what": "one periodic stack of amorphous BGaO₃ and GaN(0001), with two interfaces", "formula": "Ga147B27H18N120O90", "method": "Quenched from the melt with the learned potential PET-MAD, and partly relaxed in r²SCAN with the channel's inner planes held. The barriers use this stack's line-up, HSE06 edges for the channel, and dielectric-dependent PBE0 edges for the vibrating glass. The channel is two mirrored halves, whose backs are capped with hydrogen and face each other across a gap.", "check_against_measurements": {"summary": "Barriers for holes were compared with 18 photoemission values from three groups, mostly of simple oxides on GaN. A change of insulator within one group's values was 0.63 eV off, against 1.03 eV for predicting no change, but among the metal oxides alone it was hardly better than predicting no change. Barriers for electrons failed the same check (1.6 eV off, no better than no change), and oxynitrides, the interface's own dipole and the other properties are unchecked.", "properties": {"barrier for holes": {"bar": "missed, with an error in a change of 0.63 eV, where 0.5 was allowed and predicting no change gives 1.03", "least_change_taken_as_resolved": "0.65 eV"}}, "failed": {"barrier for electrons": "an error in a change of 1.63 eV, against a bar of 0.50 and 1.60 for predicting no change"}}, "known_limit": "Against 12 measured cases on GaN and SiC, ten of this method's conduction edges were within about 0.8 eV, as often high as low. MgO's was about 3 eV too low, and that of an oxide of Al and Ti 1.5 eV too high. So a change in the barrier for electrons between insulators was no better than predicting none.", "caveats": ["By our own rule, a cell is partly crystallised if its cations' strongest Bragg peak is over half a perfect crystal's. Glassy ones have 0.15 to 0.4 of it, and some lie between.", "The hybrid's gaps of these glasses can miss those of real films by about 2 eV either way. Silica's is 9.9 eV against a measured 8.9 (Afanas'ev and Stesmans, 2000), and MgO's barriers on GaN are 2.3 eV for holes and 0.1 for electrons, against a measured 1.2 and 2.8 (Supardan and colleagues, 2019)."], "against_photoemission": "This very pair wasn't compared. In the check's Ga₂O₃ on GaN, the insulator's conduction edge over the channel's valence edge is 0.38 eV below one group's measured value, and the barrier for holes is within 0.1 eV of one group's measured value. This design may miss by another amount.", "quench_ps": 14.1, "partly_crystallised": false, "strongest_bragg_peak_of_the_cations": 0.182, "barriers_ev": {"electrons": 1.94, "holes": 1.846}, "r2scan_gap_at_one_k_point_ev": 1.317, "largest_force_left_ev_angstrom": 0.076, "structure_from_learned_potential": {"lattice_angstrom": [[9.567, 5.524, 0.0], [-9.567, 5.524, 0.0], [0.0, 0.0, 48.597]], "sites_fractional": [["Ga", 0.0019, 0.4959, 0.5761], ["Ga", 0.1644, 0.8307, 0.5796], ["Ga", 0.0041, 0.0045, 0.5745], ["Ga", 0.1645, 0.3334, 0.5777], ["Ga", 0.3349, 0.6665, 0.5743], ["Ga", 0.3283, 0.1665, 0.5766], ["Ga", 0.4974, 0.5006, 0.5782], ["Ga", 0.6734, 0.8348, 0.577], ["Ga", 0.4962, 0.9966, 0.5746], ["Ga", 0.6564, 0.3182, 0.5778], ["Ga", 0.8293, 0.6512, 0.5762], ["Ga", 0.8342, 0.169, 0.5741], ["N", 0.1657, 0.6682, 0.5637], ["N", 0.3273, 0.9969, 0.564], ["N", 0.167, 0.1707, 0.5622], ["N", 0.334, 0.4986, 0.5636], ["N", 0.5056, 0.8336, 0.5638], ["N", 0.4981, 0.334, 0.5652], ["N", 0.6672, 0.6636, 0.5645], ["N", 0.8354, 0.001, 0.5632], ["N", 0.6628, 0.1604, 0.5624], ["N", 0.8281, 0.4855, 0.564], ["N", 0.9963, 0.8278, 0.5659], ["N", 0.0008, 0.3328, 0.5623], ["Ga", 0.1662, 0.6674, 0.5238], ["Ga", 0.3316, 0.9993, 0.5239], ["Ga", 0.1672, 0.1683, 0.5231], ["Ga", 0.3334, 0.4988, 0.5238], ["Ga", 0.5014, 0.8336, 0.5235], ["Ga", 0.4999, 0.3339, 0.5245], ["Ga", 0.6662, 0.6659, 0.5242], ["Ga", 0.8334, 0.0, 0.5233], ["Ga", 0.6663, 0.1666, 0.523], ["Ga", 0.8325, 0.4971, 0.5239], ["Ga", 0.0002, 0.8322, 0.5244], ["Ga", 0.001, 0.3337, 0.5231], ["N", 0.0, 0.5, 0.5107], ["N", 0.1667, 0.8333, 0.5107], ["N", 0.0, 0.0, 0.5107], ["N", 0.1667, 0.3333, 0.5107], ["N", 0.3333, 0.6667, 0.5107], ["N", 0.3333, 0.1667, 0.5107], ["N", 0.5, 0.5, 0.5107], ["N", 0.6667, 0.8333, 0.5107], ["N", 0.5, 0.0, 0.5107], ["N", 0.6667, 0.3333, 0.5107], ["N", 0.8333, 0.6667, 0.5107], ["N", 0.8333, 0.1667, 0.5107], ["Ga", 0.0, 0.5, 0.4705], ["Ga", 0.1667, 0.8333, 0.4705], ["Ga", 0.0, 0.0, 0.4705], ["Ga", 0.1667, 0.3333, 0.4705], ["Ga", 0.3333, 0.6667, 0.4705], ["Ga", 0.3333, 0.1667, 0.4705], ["Ga", 0.5, 0.5, 0.4705], ["Ga", 0.6667, 0.8333, 0.4705], ["Ga", 0.5, 0.0, 0.4705], ["Ga", 0.6667, 0.3333, 0.4705], ["Ga", 0.8333, 0.6667, 0.4705], ["Ga", 0.8333, 0.1667, 0.4705], ["N", 0.1667, 0.6667, 0.4573], ["N", 0.3333, 1.0, 0.4573], ["N", 0.1667, 0.1667, 0.4573], ["N", 0.3333, 0.5, 0.4573], ["N", 0.5, 0.8333, 0.4573], ["N", 0.5, 0.3333, 0.4573], ["N", 0.6667, 0.6667, 0.4573], ["N", 0.8333, 1.0, 0.4573], ["N", 0.6667, 0.1667, 0.4573], ["N", 0.8333, 0.5, 0.4573], ["N", 0.0, 0.8333, 0.4573], ["N", 1.0, 0.3333, 0.4573], ["Ga", 0.1667, 0.6667, 0.417], ["Ga", 0.3333, 1.0, 0.417], ["Ga", 0.1667, 0.1667, 0.417], ["Ga", 0.3333, 0.5, 0.417], ["Ga", 0.5, 0.8333, 0.417], ["Ga", 0.5, 0.3333, 0.417], ["Ga", 0.6667, 0.6667, 0.417], ["Ga", 0.8333, 1.0, 0.417], ["Ga", 0.6667, 0.1667, 0.417], ["Ga", 0.8333, 0.5, 0.417], ["Ga", 0.0, 0.8333, 0.417], ["Ga", 1.0, 0.3333, 0.417], ["N", 0.0, 0.5, 0.4039], ["N", 0.1667, 0.8333, 0.4039], ["N", 0.0, 0.0, 0.4039], ["N", 0.1667, 0.3333, 0.4039], ["N", 0.3333, 0.6667, 0.4039], ["N", 0.3333, 0.1667, 0.4039], ["N", 0.5, 0.5, 0.4039], ["N", 0.6667, 0.8333, 0.4039], ["N", 0.5, 0.0, 0.4039], ["N", 0.6667, 0.3333, 0.4039], ["N", 0.8333, 0.6667, 0.4039], ["N", 0.8333, 0.1667, 0.4039], ["Ga", 0.0, 0.5, 0.3636], ["Ga", 0.1667, 0.8333, 0.3636], ["Ga", 0.0, 0.0, 0.3636], ["Ga", 0.1667, 0.3333, 0.3636], ["Ga", 0.3333, 0.6667, 0.3636], ["Ga", 0.3333, 0.1667, 0.3636], ["Ga", 0.5, 0.5, 0.3636], ["Ga", 0.6667, 0.8333, 0.3636], ["Ga", 0.5, 0.0, 0.3636], ["Ga", 0.6667, 0.3333, 0.3636], ["Ga", 0.8333, 0.6667, 0.3636], ["Ga", 0.8333, 0.1667, 0.3636], ["N", 0.1667, 0.6667, 0.3504], ["N", 0.3333, 1.0, 0.3504], ["N", 0.1667, 0.1667, 0.3504], ["N", 0.3333, 0.5, 0.3504], ["N", 0.5, 0.8333, 0.3504], ["N", 0.5, 0.3333, 0.3504], ["N", 0.6667, 0.6667, 0.3504], ["N", 0.8333, 1.0, 0.3504], ["N", 0.6667, 0.1667, 0.3504], ["N", 0.8333, 0.5, 0.3504], ["N", 0.0, 0.8333, 0.3504], ["N", 1.0, 0.3333, 0.3504], ["H", 0.3333, 1.0, 0.3294], ["H", 0.1667, 0.1667, 0.3294], ["H", 0.3333, 0.5, 0.3294], ["H", 0.5, 0.8333, 0.3294], ["H", 0.6667, 0.6667, 0.3294], ["H", 0.6667, 0.1667, 0.3294], ["H", 0.8333, 0.5, 0.3294], ["H", 0.0, 0.8333, 0.3294], ["H", 1.0, 0.3333, 0.3294], ["Ga", 0.998, 0.496, 0.006], ["Ga", 0.1683, 0.828, 0.9954], ["Ga", 0.0046, 0.9967, 0.998], ["Ga", 0.1703, 0.3387, 0.9987], ["Ga", 0.3354, 0.6632, 0.0026], ["Ga", 0.3317, 0.1729, 0.9982], ["Ga", 0.5102, 0.4982, 0.0001], ["Ga", 0.6655, 0.8284, 0.9978], ["Ga", 0.504, 0.0, 0.0007], ["Ga", 0.6661, 0.3295, 0.0024], ["Ga", 0.8329, 0.6623, 0.001], ["Ga", 0.8261, 0.1599, 0.9979], ["N", 0.1663, 0.6646, 0.013], ["N", 0.3312, 0.9995, 0.0099], ["N", 0.1627, 0.1682, 0.0125], ["N", 0.3411, 0.4981, 0.0135], ["N", 0.4999, 0.8317, 0.0139], ["N", 0.4983, 0.3285, 0.0144], ["N", 0.6688, 0.6662, 0.0137], ["N", 0.8355, 0.9965, 0.011], ["N", 0.6668, 0.1644, 0.0146], ["N", 0.8329, 0.4958, 0.015], ["N", 0.0056, 0.8312, 0.0124], ["N", 0.9966, 0.3273, 0.0123], ["Ga", 0.1676, 0.6687, 0.0538], ["Ga", 0.3326, 0.0001, 0.0519], ["Ga", 0.1658, 0.1664, 0.0527], ["Ga", 0.3348, 0.499, 0.0534], ["Ga", 0.5013, 0.8338, 0.0535], ["Ga", 0.4989, 0.3324, 0.0538], ["Ga", 0.6665, 0.667, 0.0533], ["Ga", 0.8338, 0.9991, 0.0519], ["Ga", 0.667, 0.1662, 0.0538], ["Ga", 0.8322, 0.4998, 0.0547], ["Ga", 0.0015, 0.8337, 0.0525], ["Ga", 0.9992, 0.3303, 0.0534], ["N", 0.0, 0.5, 0.0666], ["N", 0.1667, 0.8333, 0.0666], ["N", 0.0, 0.0, 0.0666], ["N", 0.1667, 0.3333, 0.0666], ["N", 0.3333, 0.6667, 0.0666], ["N", 0.3333, 0.1667, 0.0666], ["N", 0.5, 0.5, 0.0666], ["N", 0.6667, 0.8333, 0.0666], ["N", 0.5, 0.0, 0.0666], ["N", 0.6667, 0.3333, 0.0666], ["N", 0.8333, 0.6667, 0.0666], ["N", 0.8333, 0.1667, 0.0666], ["Ga", 0.0, 0.5, 0.1069], ["Ga", 0.1667, 0.8333, 0.1069], ["Ga", 0.0, 0.0, 0.1069], ["Ga", 0.1667, 0.3333, 0.1069], ["Ga", 0.3333, 0.6667, 0.1069], ["Ga", 0.3333, 0.1667, 0.1069], ["Ga", 0.5, 0.5, 0.1069], ["Ga", 0.6667, 0.8333, 0.1069], ["Ga", 0.5, 0.0, 0.1069], ["Ga", 0.6667, 0.3333, 0.1069], ["Ga", 0.8333, 0.6667, 0.1069], ["Ga", 0.8333, 0.1667, 0.1069], ["N", 0.1667, 0.6667, 0.1201], ["N", 0.3333, 1.0, 0.1201], ["N", 0.1667, 0.1667, 0.1201], ["N", 0.3333, 0.5, 0.1201], ["N", 0.5, 0.8333, 0.1201], ["N", 0.5, 0.3333, 0.1201], ["N", 0.6667, 0.6667, 0.1201], ["N", 0.8333, 1.0, 0.1201], ["N", 0.6667, 0.1667, 0.1201], ["N", 0.8333, 0.5, 0.1201], ["N", 0.0, 0.8333, 0.1201], ["N", 1.0, 0.3333, 0.1201], ["Ga", 0.1667, 0.6667, 0.1603], ["Ga", 0.3333, 1.0, 0.1603], ["Ga", 0.1667, 0.1667, 0.1603], ["Ga", 0.3333, 0.5, 0.1603], ["Ga", 0.5, 0.8333, 0.1603], ["Ga", 0.5, 0.3333, 0.1603], ["Ga", 0.6667, 0.6667, 0.1603], ["Ga", 0.8333, 1.0, 0.1603], ["Ga", 0.6667, 0.1667, 0.1603], ["Ga", 0.8333, 0.5, 0.1603], ["Ga", 0.0, 0.8333, 0.1603], ["Ga", 1.0, 0.3333, 0.1603], ["N", 0.0, 0.5, 0.1735], ["N", 0.1667, 0.8333, 0.1735], ["N", 0.0, 0.0, 0.1735], ["N", 0.1667, 0.3333, 0.1735], ["N", 0.3333, 0.6667, 0.1735], ["N", 0.3333, 0.1667, 0.1735], ["N", 0.5, 0.5, 0.1735], ["N", 0.6667, 0.8333, 0.1735], ["N", 0.5, 0.0, 0.1735], ["N", 0.6667, 0.3333, 0.1735], ["N", 0.8333, 0.6667, 0.1735], ["N", 0.8333, 0.1667, 0.1735], ["Ga", 0.0, 0.5, 0.2138], ["Ga", 0.1667, 0.8333, 0.2138], ["Ga", 0.0, 0.0, 0.2138], ["Ga", 0.1667, 0.3333, 0.2138], ["Ga", 0.3333, 0.6667, 0.2138], ["Ga", 0.3333, 0.1667, 0.2138], ["Ga", 0.5, 0.5, 0.2138], ["Ga", 0.6667, 0.8333, 0.2138], ["Ga", 0.5, 0.0, 0.2138], ["Ga", 0.6667, 0.3333, 0.2138], ["Ga", 0.8333, 0.6667, 0.2138], ["Ga", 0.8333, 0.1667, 0.2138], ["N", 0.1667, 0.6667, 0.2269], ["N", 0.3333, 1.0, 0.2269], ["N", 0.1667, 0.1667, 0.2269], ["N", 0.3333, 0.5, 0.2269], ["N", 0.5, 0.8333, 0.2269], ["N", 0.5, 0.3333, 0.2269], ["N", 0.6667, 0.6667, 0.2269], ["N", 0.8333, 1.0, 0.2269], ["N", 0.6667, 0.1667, 0.2269], ["N", 0.8333, 0.5, 0.2269], ["N", 0.0, 0.8333, 0.2269], ["N", 1.0, 0.3333, 0.2269], ["H", 0.3333, 1.0, 0.2479], ["H", 0.1667, 0.1667, 0.2479], ["H", 0.3333, 0.5, 0.2479], ["H", 0.5, 0.8333, 0.2479], ["H", 0.6667, 0.6667, 0.2479], ["H", 0.6667, 0.1667, 0.2479], ["H", 0.8333, 0.5, 0.2479], ["H", 0.0, 0.8333, 0.2479], ["H", 1.0, 0.3333, 0.2479], ["O", 0.215, 0.4366, 0.8435], ["B", 0.8614, 0.4172, 0.7313], ["B", 0.9888, 0.8811, 0.8956], ["O", 0.3071, 0.2169, 0.9625], ["B", 0.1375, 0.4255, 0.8662], ["B", 0.5926, 0.3865, 0.9522], ["B", 0.3054, 0.1845, 0.6961], ["O", 0.7989, 0.5871, 0.6135], ["O", 0.8742, 0.5418, 0.7297], ["O", 0.8336, 0.3111, 0.652], ["O", 0.7892, 0.1572, 0.9614], ["O", 0.9705, 0.8605, 0.8675], ["Ga", 0.6284, 0.8835, 0.7517], ["O", 0.9361, 0.8381, 0.8197], ["O", 0.8853, 0.2861, 0.7953], ["O", 0.5245, 0.5442, 0.6165], ["B", 0.5487, 0.123, 0.6261], ["O", 0.1872, 0.774, 0.8854], ["Ga", 0.9749, 0.7854, 0.9486], ["O", 0.0889, 0.3829, 0.6801], ["O", 0.1151, 0.9547, 0.7912], ["Ga", 0.3839, 0.3742, 0.9355], ["B", 0.9741, 0.8536, 0.7925], ["Ga", 0.1913, 0.5116, 0.631], ["O", 0.8476, 0.733, 0.7046], ["O", 0.6785, 0.4304, 0.6855], ["B", 0.5467, 0.9943, 0.6697], ["B", 0.8491, 0.2058, 0.6377], ["B", 0.6132, 0.2613, 0.8132], ["Ga", 0.2018, 0.2938, 0.8237], ["O", 0.8856, 0.8293, 0.6493], ["O", 0.0176, 0.5061, 0.614], ["O", 0.308, 0.0212, 0.9242], ["O", 0.3671, 0.5289, 0.9312], ["O", 0.9191, 0.1615, 0.7601], ["O", 0.509, 0.7154, 0.8287], ["B", 0.797, 0.308, 0.7792], ["O", 0.4351, 0.2808, 0.6853], ["O", 0.062, 0.3015, 0.8799], ["O", 0.1331, 0.5395, 0.8765], ["O", 0.8373, 0.6403, 0.9649], ["O", 0.3493, 0.4691, 0.6527], ["B", 0.5166, 0.7098, 0.801], ["Ga", 0.1296, 0.1869, 0.884], ["O", 0.1625, 0.1414, 0.848], ["O", 0.3221, 0.8707, 0.7135], ["O", 0.935, 0.6263, 0.6619], ["O", 0.1483, 0.7912, 0.9564], ["O", 0.5907, 0.216, 0.7078], ["Ga", 0.189, 0.015, 0.7578], ["O", 0.5988, 0.523, 0.8104], ["O", 0.8207, 0.3255, 0.7515], ["Ga", 0.7452, 0.2189, 0.6861], ["Ga", 0.7279, 0.6887, 0.6311], ["B", 0.9603, 0.2236, 0.7861], ["O", 0.6061, 0.2494, 0.6139], ["Ga", 0.4497, 0.9959, 0.7856], ["Ga", 0.4972, 0.8098, 0.9462], ["O", 0.661, 0.3331, 0.9652], ["Ga", 0.464, 0.0478, 0.7277], ["Ga", 0.2582, 0.8332, 0.9208], ["B", 0.4713, 0.6346, 0.7172], ["O", 0.5404, 0.4697, 0.963], ["B", 0.6541, 0.4852, 0.8318], ["O", 0.7369, 0.5794, 0.8504], ["Ga", 0.3228, 0.8092, 0.6325], ["O", 0.5674, 0.1115, 0.6542], ["O", 0.8674, 0.1165, 0.6544], ["O", 0.1538, 0.3525, 0.6141], ["O", 0.8896, 0.7818, 0.7716], ["B", 0.0375, 0.4425, 0.6965], ["O", 0.5291, 0.5513, 0.7179], ["O", 0.4397, 0.8645, 0.6642], ["O", 0.4735, 0.9928, 0.613], ["O", 0.2147, 0.6494, 0.6562], ["O", 0.601, 0.6104, 0.6605], ["O", 0.047, 0.047, 0.7428], ["O", 0.1298, 0.8238, 0.6856], ["Ga", 0.1084, 0.9587, 0.8397], ["O", 0.3183, 0.8294, 0.7995], ["O", 0.6393, 0.0272, 0.6906], ["O", 0.2667, 0.9387, 0.8364], ["O", 0.3601, 0.3432, 0.8041], ["O", 0.1692, 0.8269, 0.6192], ["O", 0.5359, 0.3402, 0.9259], ["O", 0.595, 0.8317, 0.7868], ["B", 0.5833, 0.8342, 0.845], ["O", 0.0388, 0.0479, 0.6121], ["B", 0.6605, 0.1063, 0.9498], ["O", 0.2144, 0.2301, 0.6989], ["O", 0.1841, 0.406, 0.9636], ["O", 0.5242, 0.768, 0.7243], ["B", 0.2077, 0.9055, 0.7087], ["O", 0.6812, 0.3069, 0.7883], ["O", 0.3368, 0.675, 0.6117], ["O", 0.7268, 0.8445, 0.614], ["O", 0.9508, 0.7722, 0.912], ["O", 0.5274, 0.9163, 0.8501], ["O", 0.0382, 0.9726, 0.9606], ["O", 0.638, 0.8003, 0.9613], ["B", 0.2567, 0.8149, 0.8247], ["Ga", 0.6726, 0.5892, 0.6954], ["Ga", 0.8788, 0.4936, 0.636], ["O", 0.8963, 0.3605, 0.7063], ["O", 0.4705, 0.1539, 0.8762], ["Ga", 0.4933, 0.1574, 0.9127], ["O", 0.5633, 0.0111, 0.7545], ["O", 0.3272, 0.6589, 0.9643], ["O", 0.4132, 0.8213, 0.9165], ["O", 0.2913, 0.0607, 0.7059], ["Ga", 0.8831, 0.9831, 0.6357], ["O", 0.0566, 0.2113, 0.7996], ["O", 0.4482, 0.5802, 0.7883], ["B", 0.564, 0.3094, 0.6932], ["O", 0.2935, 0.1571, 0.6132], ["O", 0.6383, 0.1394, 0.9245], ["O", 0.2592, 0.2423, 0.9116], ["Ga", 0.7967, 0.7625, 0.8482], ["Ga", 0.1882, 0.0849, 0.9359], ["O", 0.7112, 0.8615, 0.8544], ["O", 0.1002, 0.5784, 0.705], ["B", 0.1705, 0.0851, 0.6262], ["B", 0.1719, 0.6713, 0.868], ["B", 0.9311, 0.0588, 0.7484], ["Ga", 0.9719, 0.6537, 0.6999], ["Ga", 0.0584, 0.8345, 0.6511], ["O", 0.1116, 0.863, 0.732], ["O", 0.5274, 0.1175, 0.8157], ["O", 0.1544, 0.0318, 0.6516], ["Ga", 0.4595, 0.0311, 0.8528], ["O", 0.8104, 0.9411, 0.7386], ["O", 0.5374, 0.9954, 0.9636], ["O", 0.3752, 0.0749, 0.759], ["Ga", 0.2885, 0.712, 0.6917], ["O", 0.8249, 0.1819, 0.611], ["O", 0.1902, 0.6951, 0.8391], ["O", 0.3413, 0.5789, 0.7036], ["B", 0.2882, 0.5273, 0.9524], ["Ga", 0.9177, 0.8378, 0.7362], ["B", 0.4812, 0.5312, 0.6436], ["O", 0.6273, 0.3486, 0.8334], ["Ga", 0.2622, 0.4015, 0.6864], ["B", 0.4639, 0.477, 0.8014], ["O", 0.0492, 0.0176, 0.9043]]}, "structure_after_r2scan": {"lattice_angstrom": [[9.567, 5.524, 0.0], [-9.567, 5.524, 0.0], [0.0, 0.0, 48.597]], "sites_fractional": [["Ga", 0.0015, 0.4975, 0.5769], ["Ga", 0.1643, 0.8324, 0.5804], ["Ga", 0.0046, 0.0066, 0.575], ["Ga", 0.1648, 0.3363, 0.5785], ["Ga", 0.3352, 0.669, 0.5753], ["Ga", 0.3285, 0.1683, 0.5771], ["Ga", 0.4975, 0.5024, 0.5788], ["Ga", 0.6733, 0.8369, 0.5774], ["Ga", 0.4966, 0.9993, 0.5756], ["Ga", 0.6558, 0.32, 0.5783], ["Ga", 0.8295, 0.6537, 0.5768], ["Ga", 0.8339, 0.1717, 0.575], ["N", 0.1657, 0.6698, 0.5642], ["N", 0.3275, 0.9984, 0.5646], ["N", 0.1673, 0.1731, 0.5627], ["N", 0.3347, 0.5016, 0.5641], ["N", 0.5056, 0.8361, 0.5643], ["N", 0.4977, 0.3359, 0.5653], ["N", 0.6674, 0.6657, 0.5649], ["N", 0.8359, 0.0039, 0.5638], ["N", 0.6622, 0.1623, 0.5627], ["N", 0.828, 0.4877, 0.5646], ["N", 0.9967, 0.8298, 0.5662], ["N", 0.001, 0.335, 0.5628], ["Ga", 0.1662, 0.6676, 0.5241], ["Ga", 0.3316, 0.9994, 0.5243], ["Ga", 0.1674, 0.1688, 0.5234], ["Ga", 0.3334, 0.4993, 0.5241], ["Ga", 0.5012, 0.834, 0.5238], ["Ga", 0.4998, 0.3341, 0.5246], ["Ga", 0.6662, 0.6661, 0.5243], ["Ga", 0.8335, 0.0007, 0.5236], ["Ga", 0.666, 0.1665, 0.5233], ["Ga", 0.8325, 0.4973, 0.5242], ["Ga", 0.0003, 0.8325, 0.5245], ["Ga", 0.0011, 0.334, 0.5234], ["N", 0.0, 0.5, 0.5107], ["N", 0.1667, 0.8333, 0.5107], ["N", 0.0, 0.0, 0.5107], ["N", 0.1667, 0.3333, 0.5107], ["N", 0.3333, 0.6667, 0.5107], ["N", 0.3333, 0.1667, 0.5107], ["N", 0.5, 0.5, 0.5107], ["N", 0.6667, 0.8333, 0.5107], ["N", 0.5, 0.0, 0.5107], ["N", 0.6667, 0.3333, 0.5107], ["N", 0.8333, 0.6667, 0.5107], ["N", 0.8333, 0.1667, 0.5107], ["Ga", 0.0, 0.5, 0.4705], ["Ga", 0.1667, 0.8333, 0.4705], ["Ga", 0.0, 0.0, 0.4705], ["Ga", 0.1667, 0.3333, 0.4705], ["Ga", 0.3333, 0.6667, 0.4705], ["Ga", 0.3333, 0.1667, 0.4705], ["Ga", 0.5, 0.5, 0.4705], ["Ga", 0.6667, 0.8333, 0.4705], ["Ga", 0.5, 0.0, 0.4705], ["Ga", 0.6667, 0.3333, 0.4705], ["Ga", 0.8333, 0.6667, 0.4705], ["Ga", 0.8333, 0.1667, 0.4705], ["N", 0.1667, 0.6667, 0.4573], ["N", 0.3333, 1.0, 0.4573], ["N", 0.1667, 0.1667, 0.4573], ["N", 0.3333, 0.5, 0.4573], ["N", 0.5, 0.8333, 0.4573], ["N", 0.5, 0.3333, 0.4573], ["N", 0.6667, 0.6667, 0.4573], ["N", 0.8333, 1.0, 0.4573], ["N", 0.6667, 0.1667, 0.4573], ["N", 0.8333, 0.5, 0.4573], ["N", 0.0, 0.8333, 0.4573], ["N", 1.0, 0.3333, 0.4573], ["Ga", 0.1667, 0.6667, 0.417], ["Ga", 0.3333, 1.0, 0.417], ["Ga", 0.1667, 0.1667, 0.417], ["Ga", 0.3333, 0.5, 0.417], ["Ga", 0.5, 0.8333, 0.417], ["Ga", 0.5, 0.3333, 0.417], ["Ga", 0.6667, 0.6667, 0.417], ["Ga", 0.8333, 1.0, 0.417], ["Ga", 0.6667, 0.1667, 0.417], ["Ga", 0.8333, 0.5, 0.417], ["Ga", 0.0, 0.8333, 0.417], ["Ga", 1.0, 0.3333, 0.417], ["N", 0.0, 0.5, 0.4039], ["N", 0.1667, 0.8333, 0.4039], ["N", 0.0, 0.0, 0.4039], ["N", 0.1667, 0.3333, 0.4039], ["N", 0.3333, 0.6667, 0.4039], ["N", 0.3333, 0.1667, 0.4039], ["N", 0.5, 0.5, 0.4039], ["N", 0.6667, 0.8333, 0.4039], ["N", 0.5, 0.0, 0.4039], ["N", 0.6667, 0.3333, 0.4039], ["N", 0.8333, 0.6667, 0.4039], ["N", 0.8333, 0.1667, 0.4039], ["Ga", 0.0, 0.5, 0.3636], ["Ga", 0.1667, 0.8333, 0.3636], ["Ga", 0.0, 0.0, 0.3636], ["Ga", 0.1667, 0.3333, 0.3636], ["Ga", 0.3333, 0.6667, 0.3636], ["Ga", 0.3333, 0.1667, 0.3636], ["Ga", 0.5, 0.5, 0.3636], ["Ga", 0.6667, 0.8333, 0.3636], ["Ga", 0.5, 0.0, 0.3636], ["Ga", 0.6667, 0.3333, 0.3636], ["Ga", 0.8333, 0.6667, 0.3636], ["Ga", 0.8333, 0.1667, 0.3636], ["N", 0.1667, 0.6667, 0.3504], ["N", 0.3333, 1.0, 0.3504], ["N", 0.1667, 0.1667, 0.3504], ["N", 0.3333, 0.5, 0.3504], ["N", 0.5, 0.8333, 0.3504], ["N", 0.5, 0.3333, 0.3504], ["N", 0.6667, 0.6667, 0.3504], ["N", 0.8333, 1.0, 0.3504], ["N", 0.6667, 0.1667, 0.3504], ["N", 0.8333, 0.5, 0.3504], ["N", 0.0, 0.8333, 0.3504], ["N", 1.0, 0.3333, 0.3504], ["H", 0.3333, 1.0, 0.3294], ["H", 0.1667, 0.1667, 0.3294], ["H", 0.3333, 0.5, 0.3294], ["H", 0.5, 0.8333, 0.3294], ["H", 0.6667, 0.6667, 0.3294], ["H", 0.6667, 0.1667, 0.3294], ["H", 0.8333, 0.5, 0.3294], ["H", 0.0, 0.8333, 0.3294], ["H", 1.0, 0.3333, 0.3294], ["Ga", 0.9996, 0.498, 0.0052], ["Ga", 0.1664, 0.831, 0.9954], ["Ga", 0.0054, 0.0001, 0.9977], ["Ga", 0.1713, 0.3416, 0.9988], ["Ga", 0.3361, 0.6671, 0.0028], ["Ga", 0.3323, 0.1763, 0.9987], ["Ga", 0.5109, 0.5009, 0.001], ["Ga", 0.6657, 0.8304, 0.9981], ["Ga", 0.5053, 0.0031, 0.0006], ["Ga", 0.6676, 0.3326, 0.0029], ["Ga", 0.8347, 0.6665, 0.0004], ["Ga", 0.8278, 0.1625, 0.9986], ["N", 0.1664, 0.6678, 0.0128], ["N", 0.332, 0.0019, 0.0097], ["N", 0.1629, 0.1704, 0.0126], ["N", 0.3419, 0.5015, 0.0135], ["N", 0.5012, 0.835, 0.014], ["N", 0.4993, 0.3308, 0.0148], ["N", 0.6708, 0.6691, 0.0139], ["N", 0.8361, 0.9983, 0.0111], ["N", 0.6678, 0.167, 0.0148], ["N", 0.8354, 0.5002, 0.0146], ["N", 0.0062, 0.8352, 0.0123], ["N", 0.9978, 0.3297, 0.0127], ["Ga", 0.1673, 0.6689, 0.0537], ["Ga", 0.3326, 0.0003, 0.0517], ["Ga", 0.1654, 0.1667, 0.0527], ["Ga", 0.3348, 0.4994, 0.0534], ["Ga", 0.5015, 0.8343, 0.0536], ["Ga", 0.499, 0.3326, 0.054], ["Ga", 0.6671, 0.6675, 0.0534], ["Ga", 0.834, 0.9992, 0.052], ["Ga", 0.6669, 0.1664, 0.0539], ["Ga", 0.8327, 0.5005, 0.0544], ["Ga", 0.0015, 0.8343, 0.0524], ["Ga", 0.9993, 0.3309, 0.0534], ["N", 0.0, 0.5, 0.0666], ["N", 0.1667, 0.8333, 0.0666], ["N", 0.0, 0.0, 0.0666], ["N", 0.1667, 0.3333, 0.0666], ["N", 0.3333, 0.6667, 0.0666], ["N", 0.3333, 0.1667, 0.0666], ["N", 0.5, 0.5, 0.0666], ["N", 0.6667, 0.8333, 0.0666], ["N", 0.5, 0.0, 0.0666], ["N", 0.6667, 0.3333, 0.0666], ["N", 0.8333, 0.6667, 0.0666], ["N", 0.8333, 0.1667, 0.0666], ["Ga", 0.0, 0.5, 0.1069], ["Ga", 0.1667, 0.8333, 0.1069], ["Ga", 0.0, 0.0, 0.1069], ["Ga", 0.1667, 0.3333, 0.1069], ["Ga", 0.3333, 0.6667, 0.1069], ["Ga", 0.3333, 0.1667, 0.1069], ["Ga", 0.5, 0.5, 0.1069], ["Ga", 0.6667, 0.8333, 0.1069], ["Ga", 0.5, 0.0, 0.1069], ["Ga", 0.6667, 0.3333, 0.1069], ["Ga", 0.8333, 0.6667, 0.1069], ["Ga", 0.8333, 0.1667, 0.1069], ["N", 0.1667, 0.6667, 0.1201], ["N", 0.3333, 1.0, 0.1201], ["N", 0.1667, 0.1667, 0.1201], ["N", 0.3333, 0.5, 0.1201], ["N", 0.5, 0.8333, 0.1201], ["N", 0.5, 0.3333, 0.1201], ["N", 0.6667, 0.6667, 0.1201], ["N", 0.8333, 1.0, 0.1201], ["N", 0.6667, 0.1667, 0.1201], ["N", 0.8333, 0.5, 0.1201], ["N", 0.0, 0.8333, 0.1201], ["N", 1.0, 0.3333, 0.1201], ["Ga", 0.1667, 0.6667, 0.1603], ["Ga", 0.3333, 1.0, 0.1603], ["Ga", 0.1667, 0.1667, 0.1603], ["Ga", 0.3333, 0.5, 0.1603], ["Ga", 0.5, 0.8333, 0.1603], ["Ga", 0.5, 0.3333, 0.1603], ["Ga", 0.6667, 0.6667, 0.1603], ["Ga", 0.8333, 1.0, 0.1603], ["Ga", 0.6667, 0.1667, 0.1603], ["Ga", 0.8333, 0.5, 0.1603], ["Ga", 0.0, 0.8333, 0.1603], ["Ga", 1.0, 0.3333, 0.1603], ["N", 0.0, 0.5, 0.1735], ["N", 0.1667, 0.8333, 0.1735], ["N", 0.0, 0.0, 0.1735], ["N", 0.1667, 0.3333, 0.1735], ["N", 0.3333, 0.6667, 0.1735], ["N", 0.3333, 0.1667, 0.1735], ["N", 0.5, 0.5, 0.1735], ["N", 0.6667, 0.8333, 0.1735], ["N", 0.5, 0.0, 0.1735], ["N", 0.6667, 0.3333, 0.1735], ["N", 0.8333, 0.6667, 0.1735], ["N", 0.8333, 0.1667, 0.1735], ["Ga", 0.0, 0.5, 0.2138], ["Ga", 0.1667, 0.8333, 0.2138], ["Ga", 0.0, 0.0, 0.2138], ["Ga", 0.1667, 0.3333, 0.2138], ["Ga", 0.3333, 0.6667, 0.2138], ["Ga", 0.3333, 0.1667, 0.2138], ["Ga", 0.5, 0.5, 0.2138], ["Ga", 0.6667, 0.8333, 0.2138], ["Ga", 0.5, 0.0, 0.2138], ["Ga", 0.6667, 0.3333, 0.2138], ["Ga", 0.8333, 0.6667, 0.2138], ["Ga", 0.8333, 0.1667, 0.2138], ["N", 0.1667, 0.6667, 0.2269], ["N", 0.3333, 1.0, 0.2269], ["N", 0.1667, 0.1667, 0.2269], ["N", 0.3333, 0.5, 0.2269], ["N", 0.5, 0.8333, 0.2269], ["N", 0.5, 0.3333, 0.2269], ["N", 0.6667, 0.6667, 0.2269], ["N", 0.8333, 1.0, 0.2269], ["N", 0.6667, 0.1667, 0.2269], ["N", 0.8333, 0.5, 0.2269], ["N", 0.0, 0.8333, 0.2269], ["N", 1.0, 0.3333, 0.2269], ["H", 0.3333, 1.0, 0.2479], ["H", 0.1667, 0.1667, 0.2479], ["H", 0.3333, 0.5, 0.2479], ["H", 0.5, 0.8333, 0.2479], ["H", 0.6667, 0.6667, 0.2479], ["H", 0.6667, 0.1667, 0.2479], ["H", 0.8333, 0.5, 0.2479], ["H", 0.0, 0.8333, 0.2479], ["H", 1.0, 0.3333, 0.2479], ["O", 0.2172, 0.4625, 0.8481], ["B", 0.87, 0.4258, 0.7337], ["B", 0.9891, 0.8928, 0.8924], ["O", 0.307, 0.2284, 0.9637], ["B", 0.1341, 0.4433, 0.8705], ["B", 0.5976, 0.3954, 0.9531], ["B", 0.2901, 0.1941, 0.7033], ["O", 0.8014, 0.5956, 0.6146], ["O", 0.8725, 0.5457, 0.7317], ["O", 0.8279, 0.3189, 0.6532], ["O", 0.7952, 0.1638, 0.9622], ["O", 0.9717, 0.8753, 0.8634], ["Ga", 0.6143, 0.8971, 0.7537], ["O", 0.8341, 0.8449, 0.8149], ["O", 0.884, 0.2945, 0.8004], ["O", 0.5239, 0.5468, 0.6173], ["B", 0.5419, 0.1319, 0.6271], ["O", 0.1744, 0.7867, 0.8903], ["Ga", 0.9706, 0.7943, 0.9458], ["O", 0.0873, 0.3951, 0.68], ["O", 0.0729, 0.9277, 0.8035], ["Ga", 0.3912, 0.3862, 0.9364], ["B", 0.9231, 0.8373, 0.798], ["Ga", 0.1896, 0.5199, 0.6319], ["O", 0.8404, 0.7351, 0.707], ["O", 0.6669, 0.4318, 0.6896], ["B", 0.5428, 0.0097, 0.6708], ["B", 0.8461, 0.216, 0.638], ["B", 0.6178, 0.2739, 0.8126], ["Ga", 0.2097, 0.3277, 0.8265], ["O", 0.8823, 0.8345, 0.6508], ["O", 0.0192, 0.5149, 0.615], ["O", 0.3216, 0.0373, 0.9269], ["O", 0.3694, 0.5378, 0.9326], ["O", 0.8763, 0.1208, 0.7725], ["O", 0.5242, 0.7373, 0.8314], ["B", 0.8076, 0.3198, 0.7817], ["O", 0.4249, 0.3043, 0.6979], ["O", 0.0606, 0.3158, 0.8833], ["O", 0.1253, 0.5538, 0.8817], ["O", 0.8404, 0.6511, 0.9641], ["O", 0.3478, 0.467, 0.6538], ["B", 0.5121, 0.7384, 0.8039], ["Ga", 0.1354, 0.2061, 0.8854], ["O", 0.1788, 0.1723, 0.8496], ["O", 0.3105, 0.8785, 0.7158], ["O", 0.9326, 0.6305, 0.6635], ["O", 0.1447, 0.8008, 0.9561], ["O", 0.5777, 0.2175, 0.7115], ["Ga", 0.1577, 0.974, 0.7685], ["O", 0.6093, 0.5419, 0.8088], ["O", 0.8538, 0.3438, 0.7549], ["Ga", 0.7351, 0.2372, 0.6874], ["Ga", 0.7264, 0.6942, 0.6319], ["B", 0.9496, 0.2203, 0.7931], ["O", 0.5989, 0.2566, 0.6144], ["Ga", 0.4569, 0.9846, 0.7898], ["Ga", 0.5023, 0.815, 0.9457], ["O", 0.665, 0.3404, 0.9659], ["Ga", 0.4396, 0.0543, 0.7327], ["Ga", 0.265, 0.8467, 0.9234], ["B", 0.4682, 0.652, 0.7192], ["O", 0.5443, 0.477, 0.9642], ["B", 0.657, 0.5009, 0.8312], ["O", 0.7287, 0.5916, 0.8514], ["Ga", 0.3236, 0.8172, 0.6338], ["O", 0.5528, 0.1245, 0.6557], ["O", 0.8691, 0.1256, 0.653], ["O", 0.1549, 0.3615, 0.6148], ["O", 0.8949, 0.7614, 0.7745], ["B", 0.0357, 0.4526, 0.6969], ["O", 0.5447, 0.5886, 0.7223], ["O", 0.4351, 0.8781, 0.6664], ["O", 0.4755, 0.9997, 0.6143], ["O", 0.2173, 0.6588, 0.6576], ["O", 0.5985, 0.6125, 0.6613], ["O", 0.0272, 0.0311, 0.7545], ["O", 0.1165, 0.8343, 0.6887], ["Ga", 0.1259, 0.9919, 0.8411], ["O", 0.3017, 0.8348, 0.8042], ["O", 0.6449, 0.0456, 0.6896], ["O", 0.2749, 0.9582, 0.8417], ["O", 0.3655, 0.3813, 0.8064], ["O", 0.168, 0.8321, 0.6204], ["O", 0.5413, 0.3508, 0.9268], ["O", 0.5531, 0.8635, 0.7897], ["B", 0.5801, 0.8481, 0.8508], ["O", 0.0383, 0.0496, 0.6127], ["B", 0.6679, 0.1132, 0.95], ["O", 0.1923, 0.2316, 0.7014], ["O", 0.1795, 0.4204, 0.9648], ["O", 0.4973, 0.7794, 0.7277], ["B", 0.1948, 0.9105, 0.7123], ["O", 0.6878, 0.3182, 0.7878], ["O", 0.337, 0.6824, 0.6128], ["O", 0.7256, 0.8491, 0.6146], ["O", 0.9307, 0.7844, 0.9094], ["O", 0.5172, 0.9252, 0.8529], ["O", 0.0386, 0.9814, 0.9597], ["O", 0.6401, 0.8032, 0.9616], ["B", 0.2498, 0.8281, 0.8298], ["Ga", 0.6653, 0.5963, 0.6968], ["Ga", 0.8799, 0.5023, 0.6367], ["O", 0.8953, 0.3676, 0.7078], ["O", 0.4843, 0.1799, 0.8777], ["Ga", 0.5041, 0.1712, 0.9139], ["O", 0.5617, 0.033, 0.7553], ["O", 0.3305, 0.6708, 0.9648], ["O", 0.4155, 0.8296, 0.9168], ["O", 0.2788, 0.0691, 0.7113], ["Ga", 0.8827, 0.9881, 0.6362], ["O", 0.0642, 0.2304, 0.8032], ["O", 0.4657, 0.6178, 0.7892], ["B", 0.5531, 0.3174, 0.7], ["O", 0.2935, 0.1598, 0.6138], ["O", 0.6478, 0.1494, 0.9249], ["O", 0.2615, 0.2562, 0.9132], ["Ga", 0.7771, 0.774, 0.8497], ["Ga", 0.1944, 0.096, 0.9361], ["O", 0.6932, 0.8633, 0.8648], ["O", 0.0987, 0.5876, 0.7061], ["B", 0.1706, 0.0881, 0.6268], ["B", 0.16, 0.6847, 0.8729], ["B", 0.9069, 0.035, 0.7587], ["Ga", 0.9655, 0.6589, 0.7017], ["Ga", 0.0565, 0.8406, 0.6528], ["O", 0.0986, 0.8608, 0.7358], ["O", 0.536, 0.13, 0.8166], ["O", 0.1544, 0.0372, 0.6525], ["Ga", 0.4703, 0.0572, 0.854], ["O", 0.7915, 0.9224, 0.7455], ["O", 0.5445, 0.0014, 0.9637], ["O", 0.347, 0.0525, 0.7661], ["Ga", 0.289, 0.7239, 0.6935], ["O", 0.822, 0.2053, 0.6111], ["O", 0.175, 0.7088, 0.8441], ["O", 0.3433, 0.5866, 0.7037], ["B", 0.2872, 0.5373, 0.9531], ["Ga", 0.9013, 0.8252, 0.7402], ["B", 0.4789, 0.5321, 0.6443], ["O", 0.6298, 0.3635, 0.8323], ["Ga", 0.2566, 0.4057, 0.6873], ["B", 0.4761, 0.5086, 0.8019], ["O", 0.0657, 0.028, 0.9017]]}, "definitions": "The barrier for holes is the channel's valence edge less the insulator's, and that for electrons is the insulator's conduction edge less the channel's. By our own rule, the glass's valence edge passes over one filled level for every 20 anions, which in oxides usually puts it 0.2 to 0.7 eV under the highest, and with nitrogen can put it further. Its conduction edge passes over up to as many empty levels that are spread over fewer than ten atoms.", "run_times": ["r²SCAN and HSE06 on the channel's crystal (4 atoms): 11 s on 16 vCPUs (Intel Xeon).", "melt, quench and vibrations of the glass with PET-MAD, 6 runs (125 atoms): 2,624 to 2,868 s each on 4 vCPUs (AMD EPYC).", "r²SCAN relaxation of the glass in the DFT code, 6 runs (125 atoms): 252 to 735 s each on 16 vCPUs (AMD EPYC).", "levels of the glass in the DFT code, once with HSE06 and twice with dielectric-dependent PBE0, 6 runs (125 atoms): 274 to 539 s each on 16 vCPUs (AMD EPYC, Intel Xeon).", "melt and quench of the insulator on the channel with PET-MAD, 10 runs (312 atoms): 1,412 to 2,368 s each on 16 vCPUs (AMD EPYC).", "r²SCAN relaxation of the stack in the DFT code, 10 runs (402 atoms): 424 to 1,030 s each on 16 vCPUs (Intel Xeon)."]}